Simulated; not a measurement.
{"material": "amorphous Hf₅₃Ta₂₅Si₂₂ oxide", "nominal_atomic_percent": {"Hf": 16.96, "O": 68.0, "Si": 7.04, "Ta": 8.0}, "how_its_cells_were_made": "The learned potential PET-MAD-S 1.6 cooled 6 melts of about 100 atoms (starting temperature 4300 to 4500 K) at 94 to 99 K/ps, with its pressure corrected to DFT's, to 45% of their starting temperature, and then to 300 K in a few ps. VASP, in r²SCAN+rVV10 without spin, then relaxed each glass's atoms and volume at 0 K. Springs kept the hot anions from pairing. So fast a quench leaves more disorder than a real glass has, and the composition may really crystallise or unmix.", "cell": "Number 6 of 6. One cell's values scatter about the glass's.", "atoms_in_the_cell": {"Hf": 17, "O": 68, "Si": 7, "Ta": 8}, "structure": {"method": "A learned potential's quench, last relaxed in r²SCAN+rVV10 by our DFT code.", "cubic_cell_side_angstrom": 10.918, "positions_angstrom": {"Hf": [[9.13, 4.35, 3.99], [1.95, 1.35, 1.25], [4.37, 6.17, 5.79], [0.96, 5.09, 1.44], [10.38, 1.7, 6.95], [4.39, 10.74, 7.89], [7.76, 7.16, 5.18], [5.07, 8.96, 4.7], [4.4, 0.8, 3.52], [6.95, 10.24, 9.6], [3.45, 2.92, 7.0], [4.4, 9.64, 0.88], [3.04, 6.37, 9.43], [2.21, 10.3, 5.81], [0.82, 2.25, 3.98], [4.78, 1.95, 10.56], [7.56, 9.68, 2.41]], "O": [[2.73, 4.26, 8.65], [2.8, 2.74, 10.84], [5.37, 10.05, 2.68], [9.34, 7.84, 6.06], [1.5, 2.3, 7.58], [2.34, 10.26, 0.7], [2.87, 8.49, 9.76], [0.51, 4.51, 10.22], [1.27, 3.2, 2.1], [4.59, 10.78, 9.97], [7.83, 5.88, 0.32], [5.13, 4.14, 6.69], [6.92, 2.6, 5.45], [4.03, 9.37, 6.49], [2.41, 1.26, 3.27], [5.7, 8.91, 8.61], [4.38, 6.67, 7.85], [10.43, 3.24, 5.53], [10.38, 2.49, 8.95], [8.4, 1.81, 7.66], [0.06, 0.86, 1.9], [6.77, 1.46, 10.09], [6.47, 9.59, 0.5], [8.5, 6.37, 3.44], [9.24, 9.55, 3.77], [9.74, 2.49, 3.25], [8.22, 0.61, 2.12], [3.66, 8.04, 1.67], [6.32, 0.35, 7.75], [6.86, 8.39, 3.83], [9.21, 2.42, 0.53], [2.27, 10.51, 8.03], [4.17, 0.93, 1.37], [8.94, 0.23, 9.82], [8.63, 8.37, 1.43], [2.74, 5.82, 0.43], [10.74, 5.61, 4.65], [1.13, 6.76, 8.96], [8.38, 8.98, 8.91], [5.91, 0.23, 4.88], [9.99, 4.85, 2.21], [0.81, 0.87, 5.47], [4.89, 6.94, 10.23], [2.16, 5.95, 2.77], [3.35, 10.08, 4.2], [5.96, 7.42, 6.02], [3.67, 1.12, 6.19], [4.18, 1.95, 8.58], [7.78, 5.04, 5.67], [10.91, 9.31, 9.79], [7.77, 9.79, 6.11], [9.45, 6.15, 9.26], [2.06, 3.45, 5.21], [1.25, 1.05, 10.1], [7.88, 4.03, 9.39], [4.78, 2.76, 3.39], [7.46, 3.96, 2.9], [2.41, 5.86, 6.25], [4.8, 5.73, 2.12], [0.7, 9.12, 5.53], [10.79, 6.77, 0.87], [10.24, 10.55, 7.56], [3.96, 7.39, 4.36], [5.55, 3.41, 0.74], [9.18, 0.77, 5.48], [5.56, 4.98, 4.49], [6.95, 6.43, 8.68], [0.04, 4.81, 7.64]], "Si": [[3.39, 6.48, 1.85], [7.97, 5.64, 9.63], [6.41, 4.09, 5.62], [5.58, 7.3, 8.82], [9.5, 1.56, 1.9], [9.66, 9.93, 8.97], [0.02, 5.65, 9.04]], "Ta": [[7.33, 0.72, 6.14], [1.74, 9.95, 9.8], [5.67, 4.1, 2.48], [0.88, 4.87, 5.92], [8.52, 2.26, 9.65], [1.42, 2.91, 9.39], [9.76, 9.62, 5.51], [9.09, 6.58, 1.57]]}}, "density": {"method": "The volume that VASP's r²SCAN+rVV10 gave after the learned potential's quench.", "known_error": "It was 4% from the measured density (root mean square) in 45 oxide glasses and dense films.", "g_per_cm3": 7.36}, "thermal_conductivity": {"method": "Calculated by the harmonic theory of Allen and Feldman, in r²SCAN+rVV10 without spin, by our plane-wave PAW DFT code. That relaxed the cell's atoms again at its volume, to 0.003 eV/Å, and found its force constants by perturbation theory, at 500 eV and Γ. They were interpolated to 4×4×4 wavevectors, with the long-ranged forces of the Born charges. A mode's diffusivity sums its couplings to the others by the heat flux, and we gave that sum's delta function a Gaussian's standard deviation of 1.2 meV, which is four spacings of the lower half of the modes. The modes have Bose–Einstein statistics, and the structure is frozen at every temperature. Anharmonicity, the long free paths of sound waves, any electrons' heat and a film's interfaces are left out.", "known_error": "It usually reads low, and it failed its check on films. For about 55 bulk oxide glasses at room temperature, it gave a median 0.8 of the measured value, and 0.65 to 1.1 for eight in ten. About a quarter of those were measured as diffusivities, which we multiplied by our own heat capacities. For 19 oxide and nitride films the median was 0.8 too, but that range was 0.5 to 1.6, and it predicted the changes between one laboratory's films no better than assuming none. In–Zn and In–Ga–Zn oxides read 0.45 to 0.75, and no oxide of Hf or Zr could be checked. Other temperatures are nearly unchecked, and the cold values can be much lower still, as Si₃N₄'s was at 100 K.", "at_300_k_w_per_m_k": 0.655, "along_x_y_and_z_at_300_k_w_per_m_k": [0.715, 0.603, 0.648], "by_temperature_w_per_m_k": {"100 K": 0.328, "150 K": 0.446, "200 K": 0.536, "250 K": 0.604, "300 K": 0.655, "400 K": 0.723, "500 K": 0.763, "600 K": 0.788}}, "dielectric_response": {"method": "Perturbation theory in r²SCAN+rVV10 by our DFT code, on a shifted 2×2×2 mesh, with the ions' part from the harmonic modes at Γ. One soft mode can dominate that part in a cell.", "known_error": "These weren't themselves checked against measurements. In 356 oxide cells both constants were a median 2% above those of a method in VASP, whose static constant erred by about 25% against measured oxides. That one was 1.6 to 1.8 times too high for five of nine films with much La or Zr, and only 0.4 to 0.6 of the four highest measured constants, those of Nb₂O₅, SrTa₂O₆, LaLuO₃ and a bismuth borate.", "electronic_dielectric_constant": 3.8, "static_dielectric_constant": 14.7, "mean_born_charges_e": {"Hf": 4.94, "O": -2.26, "Si": 3.71, "Ta": 5.46}}, "run_times": ["r²SCAN+rVV10 relaxation, perturbation theory with a field and Allen–Feldman sums in our DFT code (100 atoms): 746 s on 16 vCPUs (AMD EPYC)."]}